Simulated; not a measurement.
{"formula": "Zr6MoIr5", "space_group": "Cmmm", "property": "Mössbauer parameters", "of": {"nucleus": "193Ir"}, "method": {"name": "r²SCAN", "program": "dft", "known_error": "These runs use's own PAW data, which differ from the ground state's."}, "notes": ["Spin–orbit coupling is left out, which can move the gradients at and beside Ir. In our tests it moved some heavy elements' by next to nothing, and Bi's in Bi₂Se₃ by over half."], "structure": {"cell": {"a": 4.617, "b": 13.853, "c": 6.699}, "sites": [["Zr", "4k", 0, 0, 0.25], ["Zr", "8n", 0, 0.3335, 0.251], ["Mo", "2b", 0.5, 0, 0], ["Ir", "2c", 0.5, 0, 0.5], ["Ir", "4i", 0, 0.1674, 0], ["Ir", "4j", 0, 0.1679, 0.5]], "relaxed_in": "r²SCAN", "starting_structure": "a calculated one from the Alexandria database"}, "values": {"sites": {"Ir1": {"isomer_shift_mm_per_s": 1.49, "quadrupole_splitting_mm_per_s": -2.2, "Vzz_1e21_V_per_m2": -14.3, "asymmetry": 0.07, "Vzz_axis": "along c"}, "Ir2": {"isomer_shift_mm_per_s": 1.46, "quadrupole_splitting_mm_per_s": 1.07, "Vzz_1e21_V_per_m2": 6.96, "asymmetry": 0.05, "Vzz_axis": "along c"}, "Ir3": {"isomer_shift_mm_per_s": 1.67, "quadrupole_splitting_mm_per_s": null}}, "mean_isomer_shift_mm_per_s": 1.55}, "ground_state": {"method": "r²SCAN", "program": "dft", "energy_above_hull_meV_per_atom": 43, "magnetic_order": "none"}, "notes_on_the_results": {"notes": ["The parameters are for atoms at rest. Velocities are for the γ ray of 73 keV. The splitting has the sign of eQVzz, for the ground level's tabulated quadrupole moment Q of +751 mb (Stone, IAEA, INDC(NDS)-0833, 2021). A site's number counts its element's sites in the structure's order.", "At Ir3 the quadrupole splitting comes out as 0.30 mm/s in size. That isn't given as a value, since a coarser mesh of k-points changes it by 0.11 mm/s.", "By Löwdin's projections in the DFT code, Ir1's d orbitals hold 8.00 electrons, and dxy + dx²−y² − (dxz + dyz)/2 − dz² is +0.07, with z along the axis of Vzz; Ir2's d orbitals hold 7.98 electrons, and dxy + dx²−y² − (dxz + dyz)/2 − dz² is −0.12, with z along the axis of Vzz. These counts move charge from anions to cations, so they compare only between sites with like neighbours, and to about 0.03 electron. A positive imbalance makes Vzz more positive, but uneven p orbitals, which aren't counted, often outweigh it.", "The isomer shift is against Ir metal, from the density at the nucleus by a straight line that is fitted to the measured shifts of 7 sites. So few sites make the known error itself unsure, and five of them are complex ions, which we calculated in salts of our own choice."]}, "run_times": {"this_property": ["r²SCAN single point with electric field gradients (12 atoms, 900 k-points): 68 s on 4 vCPUs (Intel Xeon).", "r²SCAN single point with electric field gradients on a coarser k-mesh as a check (12 atoms, 432 k-points): 35 s on 4 vCPUs (Intel Xeon).", "r²SCAN single point (12 atoms, 432 k-points): 15 s on 16 vCPUs (AMD EPYC).", "Together these used 11 vCPU-minutes."]}}